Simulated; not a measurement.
{"material": "amorphous Ge₀.₈Al₀.₂O₁.₉ on GaN", "family": "amorphous insulators on GaN and silicon carbide", "design": {"channel": "GaN", "host": "Ge", "guest": "Al", "share": 0.2, "nitrogen": 0}, "what": "one cell of amorphous Ge₀.₈Al₀.₂O₁.₉", "formula": "Al8Ge32O76", "method": "Quenched from the melt with the learned potential PET-MAD, which also gave the vibrations, and relaxed with its cell in r²SCAN (our DFT code). The gap with vibrations is from one snapshot, so its difference from the gap at rest is noisy. A gap is at Γ. It passes over one filled level for every 20 anions, and up to as many empty ones that are spread over fewer than ten atoms. The optical permittivity is from r²SCAN in VASP.", "check_against_measurements": {"summary": "Barriers for holes were compared with 18 photoemission values from three groups, mostly of simple oxides on GaN. A change of insulator within one group's values was 0.63 eV off, against 1.03 eV for predicting no change, but among the metal oxides alone it was hardly better than predicting no change. Barriers for electrons failed the same check (1.6 eV off, no better than no change), and oxynitrides, the interface's own dipole and the other properties are unchecked.", "properties": {"barrier for holes": {"bar": "missed, with an error in a change of 0.63 eV, where 0.5 was allowed and predicting no change gives 1.03", "least_change_taken_as_resolved": "0.65 eV"}}, "failed": {"barrier for electrons": "an error in a change of 1.63 eV, against a bar of 0.50 and 1.60 for predicting no change"}}, "known_limit": "Against 12 measured cases on GaN and SiC, ten of this method's conduction edges were within about 0.8 eV, as often high as low. MgO's was about 3 eV too low, and that of an oxide of Al and Ti 1.5 eV too high. So a change in the barrier for electrons between insulators was no better than predicting none.", "caveats": ["By our own rule, a cell is partly crystallised if its cations' strongest Bragg peak is over half a perfect crystal's. Glassy ones have 0.15 to 0.4 of it, and some lie between.", "The hybrid's gaps of these glasses can miss those of real films by about 2 eV either way. Silica's is 9.9 eV against a measured 8.9 (Afanas'ev and Stesmans, 2000), and MgO's barriers on GaN are 2.3 eV for holes and 0.1 for electrons, against a measured 1.2 and 2.8 (Supardan and colleagues, 2019)."], "quench_ps": 13.8, "partly_crystallised": false, "density_g_cm3": 3.116, "optical_permittivity_zz": 2.385, "gap_ev": {"r2scan": 3.676, "hse06": 4.87, "dielectric_dependent_pbe0": 7.434, "dielectric_dependent_pbe0_with_vibrations": 7.332}, "cations": {"Al": {"anions_around": 4.25, "median_bond_angstrom": 1.753}, "Ge": {"anions_around": 4.094, "median_bond_angstrom": 1.753}}, "largest_force_left_ev_angstrom": 0.024, "structure_from_learned_potential": {"lattice_angstrom": [[12.532, 0.0, 0.0], [0.0, 12.532, 0.0], [0.0, 0.0, 12.532]], "sites_fractional": [["O", 0.0872, 0.7929, 0.9802], ["Ge", 0.202, 0.3935, 0.7448], ["O", 0.745, 0.3262, 0.5937], ["Ge", 0.7846, 0.3559, 0.4498], ["Ge", 0.2095, 0.9884, 0.6158], ["O", 0.7502, 0.671, 0.125], ["O", 0.733, 0.3918, 0.2178], ["Ge", 0.474, 0.1722, 0.941], ["Al", 0.6192, 0.4332, 0.2888], ["O", 0.6298, 0.1752, 0.1978], ["O", 0.768, 0.0973, 0.5966], ["O", 0.984, 0.2409, 0.2584], ["O", 0.8279, 0.0878, 0.2217], ["O", 0.7109, 0.9637, 0.1399], ["Ge", 0.1073, 0.7365, 0.337], ["O", 0.0008, 0.0789, 0.7125], ["O", 0.414, 0.8048, 0.4318], ["Ge", 0.7638, 0.3703, 0.0879], ["O", 0.427, 0.2388, 0.8197], ["O", 0.1652, 0.8523, 0.4057], ["O", 0.4472, 0.2361, 0.0591], ["Ge", 0.0615, 0.3557, 0.9277], ["O", 0.8021, 0.884, 0.5226], ["Ge", 0.7098, 0.7078, 0.9867], ["O", 0.3282, 0.9339, 0.2711], ["O", 0.6437, 0.8254, 0.9955], ["Ge", 0.8638, 0.5815, 0.1452], ["Al", 0.3755, 0.1123, 0.7596], ["O", 0.8926, 0.4409, 0.4534], ["Ge", 0.5861, 0.8887, 0.1136], ["O", 0.9426, 0.9092, 0.1092], ["Al", 0.7918, 0.019, 0.4882], ["Ge", 0.9695, 0.2374, 0.1188], ["O", 0.1302, 0.5087, 0.7085], ["O", 0.4492, 0.0267, 0.4427], ["Ge", 0.6627, 0.4275, 0.6587], ["O", 0.6591, 0.3732, 0.9977], ["O", 0.1755, 0.9702, 0.0937], ["O", 0.8091, 0.0439, 0.9547], ["O", 0.57, 0.7735, 0.1943], ["Ge", 0.0565, 0.9966, 0.156], ["O", 0.6394, 0.5998, 0.9423], ["Ge", 0.8004, 0.2087, 0.6641], ["O", 0.4862, 0.0676, 0.6924], ["Ge", 0.6779, 0.0546, 0.2527], ["O", 0.0141, 0.2363, 0.8722], ["Ge", 0.6265, 0.4674, 0.8993], ["Ge", 0.5542, 0.9504, 0.7244], ["O", 0.6824, 0.9786, 0.776], ["O", 0.9261, 0.2675, 0.6605], ["O", 0.1315, 0.0298, 0.5098], ["O", 0.551, 0.977, 0.2448], ["Ge", 0.5013, 0.2342, 0.1912], ["Ge", 0.0394, 0.9602, 0.7736], ["O", 0.0594, 0.0278, 0.2872], ["O", 0.9839, 0.4625, 0.8794], ["O", 0.7012, 0.0344, 0.3853], ["O", 0.9748, 0.8315, 0.3946], ["O", 0.4095, 0.1531, 0.2611], ["Ge", 0.0123, 0.7789, 0.0942], ["O", 0.6134, 0.574, 0.286], ["O", 0.5535, 0.8836, 0.599], ["O", 0.1271, 0.8969, 0.6876], ["O", 0.6039, 0.1261, 0.9411], ["O", 0.6596, 0.398, 0.4177], ["O", 0.4963, 0.4453, 0.8677], ["O", 0.1044, 0.9954, 0.8913], ["O", 0.9221, 0.8885, 0.7959], ["O", 0.2532, 0.0886, 0.7029], ["Ge", 0.4309, 0.0233, 0.3042], ["Ge", 0.7135, 0.0826, 0.864], ["Ge", 0.9035, 0.1482, 0.3285], ["O", 0.8421, 0.2569, 0.0662], ["O", 0.388, 0.0646, 0.8984], ["O", 0.4764, 0.9416, 0.052], ["O", 0.7522, 0.7725, 0.3275], ["O", 0.141, 0.2806, 0.6871], ["O", 0.8188, 0.2288, 0.4058], ["Al", 0.8394, 0.0199, 0.0863], ["Ge", 0.8911, 0.7551, 0.8053], ["Ge", 0.3011, 0.8228, 0.3524], ["Ge", 0.6661, 0.6925, 0.2509], ["O", 0.8598, 0.5753, 0.2797], ["O", 0.8357, 0.7286, 0.9313], ["O", 0.4872, 0.8767, 0.8188], ["O", 0.9723, 0.6485, 0.0929], ["O", 0.6965, 0.5458, 0.59], ["O", 0.0525, 0.6189, 0.3807], ["O", 0.8615, 0.6599, 0.4913], ["O", 0.3291, 0.4045, 0.704], ["O", 0.0053, 0.6766, 0.7939], ["O", 0.5097, 0.3622, 0.2386], ["O", 0.7977, 0.7194, 0.7063], ["Ge", 0.0083, 0.5403, 0.7653], ["Al", 0.0541, 0.9613, 0.4146], ["Al", 0.4182, 0.9243, 0.9275], ["Ge", 0.4409, 0.9113, 0.5222], ["O", 0.9231, 0.0483, 0.4278], ["O", 0.8503, 0.4784, 0.0563], ["O", 0.9831, 0.0993, 0.0851], ["O", 0.5382, 0.3763, 0.6562], ["O", 0.0809, 0.8001, 0.2118], ["O", 0.0581, 0.3303, 0.0655], ["O", 0.9087, 0.5214, 0.668], ["Ge", 0.175, 0.9037, 0.9688], ["Al", 0.928, 0.5619, 0.3989], ["O", 0.7124, 0.4507, 0.7884], ["O", 0.2467, 0.7035, 0.3062], ["Al", 0.4481, 0.3707, 0.7622], ["Ge", 0.0301, 0.2127, 0.7347], ["Ge", 0.8442, 0.7931, 0.4317], ["Ge", 0.8145, 0.6114, 0.6212], ["O", 0.7514, 0.1995, 0.7938], ["O", 0.192, 0.3786, 0.8859], ["O", 0.3217, 0.9092, 0.5931], ["O", 0.2963, 0.8602, 0.9323]]}, "structure_after_r2scan": {"lattice_angstrom": [[12.749, -0.248, -0.272], [-0.248, 12.455, 0.174], [-0.272, 0.174, 12.617]], "sites_fractional": [["O", 0.0765, 0.8042, 0.9863], ["Ge", 0.2031, 0.4034, 0.7511], ["O", 0.7397, 0.3176, 0.5932], ["Ge", 0.7822, 0.3505, 0.4517], ["Ge", 0.2111, 0.9926, 0.6132], ["O", 0.7499, 0.6688, 0.1214], ["O", 0.7334, 0.3919, 0.2118], ["Ge", 0.4785, 0.1731, 0.9358], ["Al", 0.6234, 0.4271, 0.2811], ["O", 0.6316, 0.1723, 0.1958], ["O", 0.7763, 0.0886, 0.5991], ["O", 0.9798, 0.2469, 0.2604], ["O", 0.8251, 0.0899, 0.2233], ["O", 0.7095, 0.9617, 0.1421], ["Ge", 0.1033, 0.7376, 0.3386], ["O", 0.0099, 0.0825, 0.7039], ["O", 0.4035, 0.7987, 0.4431], ["Ge", 0.7634, 0.3684, 0.0849], ["O", 0.4312, 0.242, 0.8145], ["O", 0.1662, 0.8538, 0.4047], ["O", 0.4526, 0.2328, 0.0516], ["Ge", 0.0662, 0.3518, 0.9288], ["O", 0.8049, 0.8794, 0.5209], ["Ge", 0.7148, 0.7128, 0.9826], ["O", 0.333, 0.9229, 0.2668], ["O", 0.6425, 0.8229, 0.9938], ["Ge", 0.86, 0.5799, 0.1479], ["Al", 0.3783, 0.1152, 0.756], ["O", 0.887, 0.4408, 0.4598], ["Ge", 0.589, 0.8824, 0.1096], ["O", 0.9363, 0.9116, 0.113], ["Al", 0.7975, 0.0167, 0.4888], ["Ge", 0.9667, 0.2412, 0.1214], ["O", 0.1337, 0.5208, 0.7198], ["O", 0.4542, 0.0202, 0.4384], ["Ge", 0.6631, 0.4192, 0.6551], ["O", 0.6601, 0.3729, 0.9914], ["O", 0.1668, 0.9836, 0.0962], ["O", 0.8033, 0.0432, 0.9594], ["O", 0.5739, 0.766, 0.1907], ["Ge", 0.0521, 0.0006, 0.159], ["O", 0.6562, 0.6023, 0.9252], ["Ge", 0.8002, 0.2028, 0.6659], ["O", 0.4858, 0.0692, 0.6962], ["Ge", 0.6783, 0.0508, 0.2525], ["O", 0.0203, 0.2307, 0.8729], ["Ge", 0.6342, 0.4684, 0.8898], ["Ge", 0.5429, 0.948, 0.7321], ["O", 0.6711, 0.9731, 0.7859], ["O", 0.9222, 0.27, 0.6672], ["O", 0.1315, 0.0316, 0.5071], ["O", 0.5537, 0.9688, 0.2458], ["Ge", 0.5054, 0.2276, 0.1846], ["Ge", 0.0459, 0.963, 0.7679], ["O", 0.061, 0.0322, 0.2879], ["O", 0.9868, 0.4556, 0.8786], ["O", 0.7056, 0.0336, 0.3855], ["O", 0.9748, 0.8347, 0.3965], ["O", 0.415, 0.142, 0.2509], ["Ge", 0.0037, 0.7845, 0.097], ["O", 0.619, 0.5679, 0.2825], ["O", 0.5426, 0.8811, 0.61], ["O", 0.1315, 0.9002, 0.6888], ["O", 0.6055, 0.1304, 0.9389], ["O", 0.6598, 0.3852, 0.4099], ["O", 0.5042, 0.4526, 0.8568], ["O", 0.1096, 0.0023, 0.8862], ["O", 0.9288, 0.8886, 0.7847], ["O", 0.2573, 0.097, 0.6944], ["Ge", 0.4377, 0.013, 0.3001], ["Ge", 0.7081, 0.0805, 0.8673], ["Ge", 0.9005, 0.1523, 0.3308], ["O", 0.8403, 0.2581, 0.0661], ["O", 0.3897, 0.065, 0.8946], ["O", 0.4816, 0.9384, 0.0494], ["O", 0.7585, 0.7727, 0.3213], ["O", 0.1371, 0.2929, 0.6898], ["O", 0.8234, 0.2275, 0.4109], ["Al", 0.8362, 0.0219, 0.0913], ["Ge", 0.8946, 0.755, 0.8076], ["Ge", 0.296, 0.8188, 0.3559], ["Ge", 0.6723, 0.6883, 0.2463], ["O", 0.8545, 0.5768, 0.2817], ["O", 0.8383, 0.7464, 0.9331], ["O", 0.4701, 0.8753, 0.8231], ["O", 0.9665, 0.6516, 0.0984], ["O", 0.7022, 0.5378, 0.5851], ["O", 0.0448, 0.6216, 0.3871], ["O", 0.86, 0.6598, 0.492], ["O", 0.3269, 0.4147, 0.7093], ["O", 0.0045, 0.6761, 0.8085], ["O", 0.5136, 0.356, 0.2289], ["O", 0.8011, 0.7108, 0.7093], ["Ge", 0.0122, 0.5429, 0.7705], ["Al", 0.0541, 0.9629, 0.4126], ["Al", 0.4102, 0.924, 0.9306], ["Ge", 0.4351, 0.9092, 0.5256], ["O", 0.9253, 0.0483, 0.4267], ["O", 0.8509, 0.4793, 0.0575], ["O", 0.976, 0.1032, 0.0901], ["O", 0.5356, 0.376, 0.652], ["O", 0.0751, 0.806, 0.215], ["O", 0.0593, 0.3296, 0.0663], ["O", 0.9168, 0.5244, 0.667], ["Ge", 0.1695, 0.9131, 0.9764], ["Al", 0.9215, 0.5632, 0.4034], ["O", 0.716, 0.4438, 0.7839], ["O", 0.2356, 0.7004, 0.3102], ["Al", 0.4483, 0.3765, 0.7557], ["Ge", 0.0309, 0.2164, 0.7355], ["Ge", 0.8467, 0.7944, 0.4306], ["Ge", 0.8181, 0.608, 0.6217], ["O", 0.7481, 0.1947, 0.7906], ["O", 0.1946, 0.3812, 0.8909], ["O", 0.3194, 0.9158, 0.5923], ["O", 0.2871, 0.8663, 0.9495]]}, "run_times": ["r²SCAN and HSE06 on the channel's crystal in our DFT code (4 atoms): 11 s on 16 vCPUs (Intel Xeon).", "melt, quench and vibrations of the glass with PET-MAD, 6 runs (116 atoms): 2,200 to 2,791 s each on 4 vCPUs (AMD EPYC).", "r²SCAN relaxation of the glass in our DFT code, 6 runs (116 atoms): 243 to 450 s each on 16 vCPUs (Intel Xeon).", "levels of the glass in our DFT code, once with HSE06 and twice with dielectric-dependent PBE0, 6 runs (116 atoms): 543 to 1,738 s each on 16 vCPUs (Intel Xeon).", "melt and quench of the insulator on the channel with PET-MAD, 10 runs (293 atoms): 981 to 2,770 s each on 16 vCPUs (AMD EPYC, Intel Xeon).", "r²SCAN relaxation of the stack in our DFT code, 10 runs (383 atoms): 373 to 1,180 s each on 16 vCPUs (Intel Xeon)."]}